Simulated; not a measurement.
{"formula": "Tl3AgCr4O14", "space_group": "C2/c", "property": "band gap", "method": {"name": "HSE06, without phonons or spin–orbit coupling, but for the values that name the coupling", "program": "dft", "known_error": "We have no test on chromates, and in our tests on 35 oxides of other early transition metals with wide gaps, HSE06 lay 1.0 eV above the measured edge of absorption on average."}, "notes": ["The chromate ion also absorbs light below this gap, by an excitation within the ion, so the gap is no edge of absorption.", "HSE06's band edges were sought on its k-mesh, at points where the ground state's bands lie at or near their edges, and where its own levels pointed to a narrower gap. So a place that symmetry doesn't fix is usually taken from those bands, and is only rough.", "The change that spin–orbit coupling makes to the gap is from HSE06 made self-consistent with it.", "Coordinates of k are in the reciprocal axes of the conventional cell."], "structure": {"cell": {"a": 10.281, "b": 10.426, "c": 13.505, "beta": 106.71}, "sites": [["Tl", "4e", 0, 0.0362, 0.25], ["Tl", "8f", 0.0674, 0.3167, 0.0041], ["Ag", "4e", 0, 0.4398, 0.25], ["Cr", "8f", 0.201, 0.0708, 0.5471], ["Cr", "8f", 0.206, 0.26, 0.7453], ["O", "8f", 0.1297, 0.2561, 0.2183], ["O", "8f", 0.1333, 0.437, 0.414], ["O", "8f", 0.1406, 0.0718, 0.0368], ["O", "8f", 0.142, 0.1561, 0.6395], ["O", "8f", 0.1506, 0.1435, 0.4383], ["O", "8f", 0.1491, 0.2134, 0.8386], ["O", "8f", 0.1615, 0.4064, 0.7128]], "relaxed_in": "r²SCAN", "starting_structure": "a calculated one from the Materials Project"}, "values": {"band_gap_eV": 2.85, "gap_type": "indirect, but nearly direct", "valence_top_at": "near k = (0, 0.67, 0)", "conduction_bottom_at": "zone-boundary point k = (0.5, 0.5, 0)", "least_direct_gap_eV": 2.86, "least_direct_gap_at": "zone-boundary point k = (0.5, 0.5, 0)", "band_gap_with_spin_orbit_eV": 2.81, "least_direct_gap_with_spin_orbit_eV": 2.82}, "ground_state": {"method": "r²SCAN", "program": "dft", "energy_above_hull_meV_per_atom": 0, "band_gap_eV": 1.9, "band_gap_with_spin_orbit_eV": 1.86, "magnetic_order": "none"}, "run_times": {"this_property": ["HSE06 single point with band energies (44 atoms, 18 k-points, bands at 6 k-points): 93 s on 32 vCPUs (Intel Xeon).", "HSE06 single point with band energies (44 atoms, 9 k-points, bands at 2 k-points): 43 s on 16 vCPUs (Intel Xeon).", "HSE06+SOC single point with band energies (44 atoms, 9 k-points, bands at 2 k-points): 5.0 min on 32 vCPUs (Intel Xeon).", "Together these used 3.7 vCPU-hours."]}}